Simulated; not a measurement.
{"formula": "C3H5LiO4", "space_group": "P2_1/c", "property": "effective masses", "method": {"name": "r²SCAN+rVV10 without spin–orbit coupling or phonons, as the bare bands' conductivity masses, averaged over each edge's carriers at 300 K", "program": "The DFT code and BoltzTraP2 26.3.1"}, "notes": ["The layers lie in the bc plane.", "A carrier's mass is the harmonic mean over directions.", "The distance to the next band is the least at one k-point, among the states within 0.1 eV of the edge.", "Values are capped at 50 mₑ. A heavier mass is only rough, and the interpolation's noise can make it far too light.", "Coordinates of k are in the reciprocal axes of the conventional cell.", "The remaining notes are on the crystal's structure and ground state.", "The gap in r²SCAN+rVV10 is typically 20 to 30% too narrow, by our tests."], "caution": "Some of these results are doubtful; see the notes after them.", "structure": {"cell": {"a": 4.982, "b": 11.395, "c": 8.69, "beta": 106.86}, "sites": [["Li", "4e", 0.1816, 0.1004, 0.2222], ["H", "4e", 0.2181, 0.61, 0.644], ["H", "4e", 0.2963, 0.0921, 0.7637], ["H", "4e", 0.3052, 0.6956, 0.232], ["H", "4e", 0.3383, 0.0241, 0.5885], ["H", "4e", 0.4475, 0.7105, 0.9757], ["C", "4e", 0.1176, 0.2366, 0.4913], ["C", "4e", 0.4238, 0.0909, 0.6797], ["C", "4e", 0.4113, 0.211, 0.6006], ["O", "4e", -0.0104, 0.175, 0.0215], ["O", "4e", 0.0205, 0.1673, 0.3757], ["O", "4e", 0.294, 0.5599, 0.7397], ["O", "4e", 0.5111, 0.6992, 0.2825]], "relaxed_in": "r²SCAN+rVV10", "starting_structure": "a measured one from the Crystallography Open Database"}, "values": {"electron_mass_mₑ": 7.9, "electron_masses_by_direction_mₑ": {"at 7° from a": 4.5, "at 7° from the normal to the ab plane": 9.4, "along b": 19}, "electron_mass_within_layers_mₑ": 11, "electron_density_of_states_mass_mₑ": 9.3, "effective_density_of_conduction_states_at_300_K_per_cm3": 7.1e+20, "conduction_bottom_at": "zone-boundary point k = (0.5, 0.5, 0)", "distance_to_the_next_conduction_band_eV": 0.0, "hole_mass_mₑ": 4.4, "hole_masses_by_direction_mₑ": {"at 25° from [101]": 1.7, "along b": 13, "at 6° from [10−1]": "over 50"}, "hole_mass_within_layers_mₑ": 8.0, "hole_density_of_states_mass_mₑ": 8.9, "effective_density_of_valence_states_at_300_K_per_cm3": 6.7e+20, "valence_top_at": "Γ", "distance_to_the_next_valence_band_eV": 0.0}, "ground_state": {"method": "r²SCAN+rVV10", "program": "dft", "energy_above_hull_meV_per_atom": 155, "magnetic_order": "none"}, "notes_on_the_results": {"notes": ["Two bands meet at the conduction bottom.", "Holes, whose edge lies at Γ: 1.69 mₑ at 25° from [101], 13.1 along b and 60 at 6° from [10−1], with a harmonic mean of 4.39. Within the layers the mass runs from 5.75 mₑ along c to 13.1 along b, with a harmonic mean of 8.00. Their density-of-states mass, with all bands and valleys, is 8.91 mₑ. At the edge's own wavevector, the next band lies 0.07 eV lower. Among the states within 0.1 eV of the edge, that vertical distance falls to zero."], "on_the_method": {"known_error": "We have no test on bands as narrow as its electrons' and holes', whose masses depend strongly on the functional, and whose real carriers often hop as small polarons."}}, "run_times": {"this_property": ["r²SCAN+rVV10 single point with band energies, 7 runs (52 atoms, 24 k-points): from 8 s (bands at 1 k-point) to 59 s (bands at 320 k-points) on 16 vCPUs (AMD EPYC), summing to 3.7 min.", "BoltzTraP2, band interpolation and Boltzmann transport (52 atoms, 10 bands, 609 irreducible k-points): 19 s on 4 vCPUs (AMD EPYC).", "Together these used 61 vCPU-minutes."]}}